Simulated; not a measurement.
{"conductor": "Ru (hcp)", "grain_boundary": "asymmetric 22° boundary (10 -9 -1 7)/(5 -11 6 7)", "guest": "C", "series": ["One C atom in each repeat of the asymmetric 22° boundary (10 -9 -1 7)/(5 -11 6 7) of Ru (hcp)"], "method_of_the_energies": "Plane-wave PAW DFT in our DFT code, at 0 K, without vibrations or spin–orbit coupling. The periodic cell has 272 atoms, and two boundaries about 16 Å apart, which an inversion makes alike. r²SCAN relaxed its atoms (to 0.015 eV/Å, on a coarser mesh, and without the program's test for saddles) and its third vector. The energies are single points on a mesh of 18 k-points in the whole zone, in a single layer along the normal, with a Gaussian smearing of 0.15 eV extrapolated to none, and with the search for lower electronic states on. Those in PBEsol and RPBE are on r²SCAN's structures, scaled evenly to each method's own bulk volume. The plane waves fade out smoothly around 540 eV in r²SCAN, 510 eV in PBEsol and 510 eV in RPBE. The segregation energy is the cost of moving the guest to the boundary from the perfect crystal, so a negative one favours the boundary. In the perfect crystal the guest has the lowest of 3 forms that r²SCAN relaxed, in holes that a learned potential proposed or in an atom's place. That cell is fixed, and has 144 sites and 66 k-points. Any of the host's atoms that are gained or lost count at the bulk's energy. The clean boundary has the same cutoffs and k-points.", "method_of_the_resistance": "Landauer transmission at zero bias between two semi-infinite perfect crystals, from plane-wave PAW DFT in our DFT code, in r²SCAN, PBEsol and LAK (the meta-GGA of Lebeda, Aschebrock and Kümmel), all on one structure. The junction's potential comes from a slab of 400 atoms, with about 15 Å or more of each crystal, k-points that span 38 Å or more, a Gaussian smearing of 0.1 eV and no search for lower electronic states. Each crystal's potential comes from a bulk run of its own. The plane waves fade out smoothly around 540 eV in r²SCAN, 510 eV in PBEsol and 570 eV in LAK. The conductance per area, G, is averaged over the electrons' energies at 300 K, with the atoms at rest, and is summed over 50 inequivalent k-points in r²SCAN, on a fixed mesh of 12×8. With G₁ and G₂ the perfect crystals' ballistic conductances, the specific resistance is 1/G − (1/G₁ + 1/G₂)/2, a formula that takes the arriving electrons' directions to be randomised. 1 fΩ m² is 10⁻¹⁵ Ω m². The junction is one boundary of the periodic cell, cut midway to the next on each side, and not relaxed again. The program's second, refined self-consistent run was left out.", "structure_found_by": "The clean boundary is the lowest that r²SCAN relaxed after a search on learned potentials. The learned potential PET-MAD relaxed one C atom in each of 159 of the boundary's holes, which gave 101 unlike sites that lie within 4 Å of its plane and beside a disturbed atom. This series takes that potential's three lowest, and others spread evenly over its ranks. This one was number 9 from the lowest, and r²SCAN relaxed it, with no annealing. The guests repeat with the cell.", "tests": "For three lone O and C atoms at such boundaries in Ru and Cu, finer meshes at the boundary changed the segregation energy by at most 0.025 eV (2.5%). A finer sum over k-points, with 15 Å of each crystal in place of 11, changed the added resistance by at most 3% of itself. Thicker grains weren't tested with a guest. Without one, grains about 1.7 times as thick changed the resistance by 7% in MoSi2, by 4% in Cu and by under 2% in seven other conductors. On 15 ordered grain boundaries in 11 conductors, 25 Å of each crystal in the slab changed the resistance by at most 0.5%. As a second code, SIESTA with TBtrans repeated 21 of our smaller general boundaries and faults in PBEsol, on the same structures and by the same formula. Of those, 9 had guests, and all were drawn at random. Our DFT code's whole resistance differed from SIESTA's by a median 0.9%, and by at most 19%.", "lab_check": "We found no usable measurement of what a known amount of an impurity adds to a boundary's resistance. On elemental metals' clean boundaries this method missed its lab check, as in earlier studies, since real polycrystals resisted up to several times as much. These energies haven't been compared with measurements.", "geometry": {"chosen": "At random, from the boundaries with unlike planes on the two sides that fit a small periodic cell, are turned by over 15° and lie over 10° from a symmetric one. It stands for a general boundary, but isn't a draw from a real film's.", "lower grain": {"plane": "(10 -9 -1 7)", "along_x": "[-1 -4 5 -3]"}, "upper grain": {"plane": "(5 -11 6 7)", "along_x": "[-4 -1 5 -3]"}, "disorientation_deg": 22, "that_smallest_equivalent_rotation's_axis_from_the_boundary's_normal_deg": 68, "largest_strain_of_either_grain_in_the_plane_percent": 0.0, "r²SCAN_lattice_constants_A": [2.704, 2.704, 4.262]}, "doubts": ["Some of these results are doubtful; see the notes after them."], "guests_per_nm2": 0.84, "segregation_energy_eV": {"r²SCAN": -1.57, "PBEsol": -1.65, "RPBE": -1.38}, "resistance": {"r²SCAN": {"specific_resistance_fOhm_m2": 0.662, "conductance_per_fOhm_m2": 0.7745, "perfect_crystal's_ballistic_conductance_per_fOhm_m2": {"lower grain": 1.57, "upper grain": 1.61}, "percent_of_channels_reflected": {"lower grain": 50.7, "upper grain": 51.8}, "percent_that_must_reflect_for_want_of_a_channel_at_the_same_wavevector_of_this_cell": {"lower grain": 2.0, "upper grain": 4.0}, "change_in_the_resistance_on_every_other_k_point_percent": -0.3}, "PBEsol": {"specific_resistance_fOhm_m2": 0.667, "conductance_per_fOhm_m2": 0.7691, "perfect_crystal's_ballistic_conductance_per_fOhm_m2": {"lower grain": 1.56, "upper grain": 1.6}, "percent_of_channels_reflected": {"lower grain": 50.7, "upper grain": 51.9}, "percent_that_must_reflect_for_want_of_a_channel_at_the_same_wavevector_of_this_cell": {"lower grain": 2.0, "upper grain": 5.0}, "change_in_the_resistance_on_every_other_k_point_percent": -0.3}, "LAK": {"specific_resistance_fOhm_m2": 0.664, "conductance_per_fOhm_m2": 0.7741, "perfect_crystal's_ballistic_conductance_per_fOhm_m2": {"lower grain": 1.57, "upper grain": 1.61}, "percent_of_channels_reflected": {"lower grain": 50.8, "upper grain": 52.0}, "percent_that_must_reflect_for_want_of_a_channel_at_the_same_wavevector_of_this_cell": {"lower grain": 2.0, "upper grain": 4.0}, "change_in_the_resistance_on_every_other_k_point_percent": -0.1}}, "its_range_across_methods_as_percent_of_their_mean": 0.8, "resistivity_that_one_such_boundary_across_a_line_every_10_nm_would_add_uOhm_cm": {"r²SCAN": 6.62, "PBEsol": 6.67, "LAK": 6.64}, "the_clean_boundary": {"r²SCAN_energy_J_m2": 2.03, "specific_resistance_fOhm_m2": {"r²SCAN": 0.662, "PBEsol": 0.668, "LAK": 0.664}}, "added_resistance": {"fOhm_m2": {"r²SCAN": 0.0, "PBEsol": 0.0, "LAK": 0.0}, "as_percent_of_the_clean": {"r²SCAN": 0.0, "PBEsol": 0.0, "LAK": 0.0}, "agreement": "It's within our margin of 1.5% in every method.", "fOhm_m2_on_every_other_k_point": {"r²SCAN": 0.0, "PBEsol": 0.0, "LAK": 0.0}}, "the_boundary": {"about": "In r²SCAN, against the perfect crystal with as many atoms. An atom is disturbed if its dozen or so nearest neighbours lie, as a root mean square, over 0.26 Å from their places on either side. Those counts, the distances and the holes are of the host's atoms alone. A guest's neighbours reach to 1.25 times its shortest bond to another element, allowing for the atoms' sizes.", "guests": [{"height_over_the_boundary's_plane_A": -1.2, "neighbours_A": [["Ru", 1.98], ["Ru", 2.05], ["Ru", 2.14], ["Ru", 2.14], ["Ru", 2.15]], "Voronoi_volume_A3": 9.8, "Bader_charge_e": -0.79}], "the_guest_in_the_bulk": {"sort": "an added atom", "neighbours_A": [["Ru", 2.0], ["Ru", 2.0], ["Ru", 2.0], ["Ru", 2.0], ["Ru", 2.0], ["Ru", 2.0]], "Voronoi_volume_A3": 8.0, "Bader_charge_e": -0.9}, "farthest_that_a_host_atom_moved_A": 0.1, "with_the_guests": {"repeat's_area_A2": 118.5, "excess_volume_A3_per_A2": 0.3, "disturbed_atoms_per_nm2": 32.1, "thickness_of_their_layer_A": 5.0, "change_in_pairs_within_3.24_A_per_nm2": {"Ru–Ru": -14.3}, "shortest_distances_A": {"Ru–Ru": {"here": 2.41, "in_the_bulk": 2.64}}, "roomiest_hole's_distance_to_its_atoms_A": {"here": 2.13, "in_the_bulk": 1.89}}, "clean": {"repeat's_area_A2": 118.5, "excess_volume_A3_per_A2": 0.27, "disturbed_atoms_per_nm2": 32.1, "thickness_of_their_layer_A": 5.0, "change_in_pairs_within_3.24_A_per_nm2": {"Ru–Ru": -13.5}, "shortest_distances_A": {"Ru–Ru": {"here": 2.38, "in_the_bulk": 2.64}}, "roomiest_hole's_distance_to_its_atoms_A": {"here": 2.12, "in_the_bulk": 1.89}}}, "structure": {"repeat_in_the_plane_A": [[8.3278, 0.0, 0.0], [3.4715, 14.2352, 0.0]], "lower_crystal": {"fills_the_heights_below_A": 0.0, "vectors_A": [[-8.3278, 0.0, 0.0], [-3.4715, -14.2352, 0.0], [-2.1951, 1.5626, 0.2277]], "atoms_A": [["Ru", 7.104, 7.653, -0.095], ["Ru", 6.452, 6.411, 2.144]]}, "atoms_between_A": [["Ru", 4.686, 6.588, 0.106], ["Ru", 4.907, 9.229, 0.155], ["Ru", 2.503, 8.152, 0.323], ["Ru", 2.723, 10.798, 0.387], ["Ru", 8.652, 9.703, 0.541], ["Ru", 8.858, 12.342, 0.574], ["Ru", 6.445, 11.276, 0.788], ["Ru", 6.648, 13.906, 0.826], ["Ru", 4.233, 12.85, 1.041], ["Ru", 0.973, 1.233, 1.047], ["Ru", 6.916, 0.15, 1.222], ["Ru", 7.127, 2.786, 1.267], ["Ru", 4.721, 1.719, 1.456], ["Ru", 4.904, 4.344, 1.46], ["Ru", 2.493, 3.285, 1.695], ["Ru", 2.72, 5.93, 1.751], ["Ru", 8.649, 4.849, 1.926], ["Ru", 8.855, 7.491, 1.93], ["Ru", 6.44, 6.406, 2.091], ["Ru", 6.677, 9.024, 2.154], ["Ru", 4.269, 7.981, 2.389], ["Ru", 4.464, 10.625, 2.427], ["Ru", 10.39, 9.552, 2.635], ["Ru", 10.622, 12.202, 2.715], ["Ru", 8.223, 11.071, 2.765], ["Ru", 8.447, 13.745, 2.832], ["Ru", 6.009, 12.67, 3.073], ["Ru", 2.726, 1.06, 3.107], ["Ru", 0.345, -0.01, 3.379], ["Ru", 8.893, 2.607, 3.384], ["Ru", 6.641, 4.204, 3.449], ["Ru", 6.49, 1.532, 3.546], ["Ru", 4.249, 3.103, 3.687], ["Ru", 4.498, 5.706, 3.735], ["Ru", 2.099, 4.677, 3.994], ["Ru", 2.258, 7.331, 4.006], ["Ru", 8.157, 6.25, 4.138], ["Ru", 8.431, 8.877, 4.32], ["Ru", 6.02, 7.719, 4.352], ["Ru", 6.244, 10.377, 4.381], ["Ru", 3.802, 9.405, 4.661], ["Ru", 4.071, 12.037, 4.79], ["Ru", 7.811, 12.424, 4.906], ["Ru", 9.989, 10.964, 5.024], ["Ru", 4.485, 0.865, 5.082], ["Ru", 10.204, 13.587, 5.129], ["Ru", 5.606, 14.048, 5.385], ["Ru", 2.269, 2.392, 5.399], ["Ru", 8.347, 4.05, 5.472], ["C", 7.998, 10.412, 5.605], ["Ru", 6.043, 2.979, 5.614], ["Ru", 3.988, 7.096, 5.895], ["Ru", 3.857, 4.397, 5.954], ["Ru", 8.232, 1.367, 6.062], ["Ru", 6.217, 5.545, 6.083], ["Ru", 9.684, 6.305, 6.225], ["Ru", 10.248, 8.834, 6.458], ["Ru", 5.655, 8.975, 6.515], ["Ru", 5.967, 11.706, 6.609], ["Ru", 7.836, 8.023, 6.914], ["Ru", 3.544, 10.817, 7.043], ["Ru", 8.019, 13.437, 7.098], ["Ru", 1.609, 4.048, 7.309], ["Ru", 4.105, 13.357, 7.352], ["Ru", 5.158, 1.672, 7.448], ["Ru", 8.321, 10.728, 7.533], ["Ru", 7.285, 3.343, 7.828], ["Ru", 2.658, 0.89, 7.875], ["Ru", 3.357, 5.808, 7.934], ["Ru", 3.874, 8.427, 8.175], ["Ru", 10.15, 12.557, 8.177], ["Ru", 7.924, 5.819, 8.194], ["Ru", 3.572, 3.278, 8.566], ["Ru", 7.389, 0.869, 8.644], ["Ru", 5.857, 10.15, 8.663], ["Ru", 9.788, 7.539, 8.694], ["Ru", 5.562, 5.026, 8.897], ["Ru", 6.492, 12.653, 8.973], ["Ru", 10.43, 10.084, 9.096], ["Ru", 1.079, 2.546, 9.267], ["Ru", 6.12, 7.593, 9.303], ["Ru", 5.004, 0.078, 9.497], ["Ru", 4.079, 11.78, 9.602], ["Ru", 1.708, 5.114, 9.723], ["Ru", 8.069, 9.28, 9.802], ["Ru", 5.705, 2.589, 9.902], ["Ru", 1.283, 0.072, 10.009], ["Ru", 3.722, 6.796, 10.207], ["Ru", 8.671, 11.81, 10.272], ["Ru", 7.66, 4.254, 10.351], ["Ru", 4.329, 9.313, 10.579], ["Ru", 3.274, 1.733, 10.6], ["Ru", 8.279, 6.795, 10.724], ["Ru", 10.664, 13.477, 10.729], ["Ru", 3.932, 4.262, 10.981], ["Ru", 6.293, 11.011, 11.051], ["Ru", 7.854, 1.757, 11.206], ["Ru", 10.253, 8.475, 11.232], ["Ru", 5.895, 5.974, 11.431], ["Ru", 6.948, 13.525, 11.465], ["Ru", 10.889, 11.007, 11.624], ["Ru", 1.51, 3.458, 11.709], ["Ru", 6.523, 8.491, 11.847], ["Ru", 5.458, 0.964, 11.964], ["Ru", 4.53, 12.694, 12.142], ["Ru", 2.159, 6.0, 12.159], ["Ru", 8.484, 10.178, 12.342], ["Ru", 6.112, 3.497, 12.368], ["Ru", 1.712, 0.965, 12.575], ["Ru", 4.128, 7.697, 12.652], ["Ru", 9.148, 12.705, 12.774], ["Ru", 8.079, 5.183, 12.852], ["Ru", 4.765, 10.227, 13.048], ["Ru", 3.699, 2.672, 13.074], ["Ru", 8.722, 7.712, 13.246], ["Ru", 7.643, 0.165, 13.29], ["Ru", 4.356, 5.2, 13.489], ["Ru", 6.737, 11.905, 13.537], ["Ru", 8.301, 2.695, 13.714], ["Ru", 2.358, 9.401, 13.742], ["Ru", 3.924, 0.196, 13.961], ["Ru", 6.322, 6.892, 13.964], ["Ru", 3.011, 11.924, 14.162], ["Ru", 1.945, 4.387, 14.218], ["Ru", 6.965, 9.418, 14.377], ["Ru", 5.896, 1.886, 14.448], ["Ru", 2.588, 6.922, 14.634], ["Ru", 4.986, 13.611, 14.663], ["Ru", 6.546, 4.415, 14.863], ["Ru", 8.935, 11.113, 14.878], ["Ru", 2.17, 1.904, 15.082], ["Ru", 4.559, 8.608, 15.12], ["Ru", 9.586, 13.638, 15.304], ["Ru", 8.511, 6.1, 15.344], ["Ru", 5.212, 11.136, 15.542], ["Ru", 4.142, 3.596, 15.582]], "upper_crystal": {"fills_the_heights_above_A": 15.668, "vectors_A": [[-8.3278, 0.0, 0.0], [-3.4715, -14.2352, 0.0], [-4.3766, -2.5046, 0.2277]], "atoms_A": [["Ru", 10.693, 9.399, 13.752], ["Ru", 9.163, 8.628, 15.763]]}}, "notes_on_the_results": {"doubts": ["The guest moved by 0.9 Å from the potential's site, and may now be at another of this series."]}, "run_times": ["relaxations of the guest in the boundary's holes, on the learned potential PET-MAD (272 atoms): 782 s on 32 vCPUs (Intel Xeon).", "r²SCAN relaxation of the boundary with its guest, in our DFT code (272 atoms): 41 s on one H200.", "r²SCAN single points of the grains' perfect crystals, in our DFT code, 2 runs (2 atoms): 7 to 12 s each on one H200.", "r²SCAN relaxation of the clean boundary, in our DFT code (270 atoms): 11 s on one H200.", "relaxations of the guest in the perfect crystal's holes, on the learned potential PET-MAD (145 atoms): 63 s on 16 vCPUs (Intel Xeon).", "r²SCAN relaxation of the guest in the perfect crystal, in our DFT code, 3 runs (144 to 145 atoms): 190 to 307 s each on 16 vCPUs (AMD EPYC).", "r²SCAN single point of the perfect supercell, in our DFT code (144 atoms): 56 s on 16 vCPUs (AMD EPYC).", "r²SCAN single point of the guest in the perfect crystal, in our DFT code (145 atoms): 96 s on one H200.", "r²SCAN single point of the perfect supercell, in our DFT code (144 atoms): 72 s on one H200.", "PBEsol relaxation of the bulk, in our DFT code (2 atoms): 8 s on 16 vCPUs (AMD EPYC).", "PBEsol single point of the guest in the perfect crystal, in our DFT code (145 atoms): 54 s on one H200.", "PBEsol single point of the perfect supercell, in our DFT code (144 atoms): 40 s on one H200.", "RPBE relaxation of the bulk, in our DFT code (2 atoms): 9 s on 16 vCPUs (AMD EPYC).", "RPBE single point of the guest in the perfect crystal, in our DFT code (145 atoms): 67 s on one H200.", "RPBE single point of the perfect supercell, in our DFT code (144 atoms): 44 s on one H200.", "r²SCAN single point of the bicrystal with its guests, in our DFT code (272 atoms): 177 s on one H200.", "PBEsol single point of the bicrystal with its guests, in our DFT code (272 atoms): 99 s on one H200.", "PBEsol single points of the grains' perfect crystals, in our DFT code (2 atoms): 11 s on one H200.", "RPBE single point of the bicrystal with its guests, in our DFT code (272 atoms): 97 s on one H100.", "RPBE single points of the grains' perfect crystals, in our DFT code (2 atoms): 26 s on one H200.", "r²SCAN single point of the bicrystal, in our DFT code (270 atoms): 165 s on one H200.", "PBEsol single point of the bicrystal, in our DFT code (270 atoms): 92 s on one H200.", "RPBE single point of the bicrystal, in our DFT code (270 atoms): 92 s on one H200.", "r²SCAN transmission in our DFT code, 2 runs (399 to 400 atoms): 454 to 468 s each on one H200.", "PBEsol transmission in our DFT code, 2 runs (399 to 400 atoms): 404 to 405 s each on one H200.", "LAK transmission in our DFT code, 2 runs (399 to 400 atoms): 507 to 567 s each on one H200.", "r²SCAN relaxation of the boundary with its guests taken out again, in our DFT code (270 atoms): 20 s on one H200."]}